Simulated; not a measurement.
{"formula": "Ca2Pd9Bi", "space_group": "P4/mmm", "property": "Bader charges", "method": {"name": "r²SCAN, with Bader's analysis of the density", "program": "our DFT code", "known_error": "In our tests on over 100 crystals, our DFT code's and VASP's mean charges of an element differed by 0.01 e in the median, and by about 0.3 e at most, in perchlorates, where our DFT code's match a calculation with all the electrons."}, "notes": ["Sites are numbered by element in the order of the structure's list, and are given only where an element's atoms differ by 0.05 e or more.", "A Bader charge is not an oxidation state: in a salt it's usually smaller, and in an alloy it also counts how the atoms share the space.", "Our own script averages the atoms' charges, and gives any maximum of the density on a bond between two like atoms of a non-metal or metalloid to those atoms.", "Electrons between the atoms, as in an electride, count as an atom's unless the density has a maximum there.", "The values leave out spin–orbit coupling."], "structure": {"cell": {"a": 4.095, "c": 12.261}, "sites": [["Ca", "2g", 0, 0, 0.335], ["Pd", "1c", 0.5, 0.5, 0], ["Pd", "2e", 0, 0.5, 0.5], ["Pd", "2h", 0.5, 0.5, 0.3302], ["Pd", "4i", 0, 0.5, 0.163], ["Bi", "1a", 0, 0, 0]], "relaxed_in": "r²SCAN", "starting_structure": "a calculated one from the Alexandria database"}, "values": {"mean_charges_e": {"Ca": 1.33, "Pd": -0.38, "Bi": 0.75}, "charges_of_unlike_sites_e": {"Pd1": -0.23, "Pd2": -0.46, "Pd3": -0.47, "Pd4": -0.33}, "mean_basin_volumes_Å3": {"Ca": 11.4, "Pd": 18.3, "Bi": 18.1}}, "ground_state": {"method": "r²SCAN", "program": "our DFT code", "energy_above_hull_meV_per_atom": 36, "magnetic_order": "none"}, "run_times": {"this_property": ["Our DFT code, r²SCAN single point with Bader charges (12 atoms, 432 k-points): 48 s on 4 vCPUs (Intel Xeon)."]}}